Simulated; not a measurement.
{"material": "amorphous SiO₂/largely crystalline HfO₂ with an oxide layer of 50% Tb and 50% W", "family": "dipole layers between amorphous silica and largely crystalline hafnia", "design": {"dopant": "W", "codopant": "Tb", "share": 50}, "added_cations_1e14_per_cm2": {"Tb": 3.63, "W": 3.63}, "method": "Learned potentials made this structure. NEP89 quenched the two films, and PET-MAD relaxed them, and then, with every mass set to 25 u, melted the middle of the stack at 5000 K, held it at 3200 K for 4.5 ps, cooled it to 1400 K in 9 ps and then to 100 K, and relaxed it. r²SCAN in our DFT code at 500 eV (PAW, Γ point, dipole correction) then relaxed it for up to 12 steps, towards 0.12 eV/Å. Atoms tagged 0 stayed where the potentials put them, and those tagged 2 moved as one body. The undoped stacks' and crystalline oxides' values were calculated beforehand in our DFT code, with the same PAW files. A threshold shift is the vacuum step of a blank, which is the same stack with a layer of HfO₂, less this stack's. The learned potential is poor for open 4f shells, so it melted Y in place of Tb, and only the DFT relaxation tells the two apart. There Tb is trivalent, with its 4f electrons held in the core, so their levels are left out of the gap.", "check_against_measurements": "This method missed its check: for six elements, differences between mean shifts were 0.32 V off, where 0.25 was allowed and predicting no change gives 0.44. That supports a large change's direction, and not its size. The other quantities are unchecked. No measured shift was compared for Tb. No measured shift was compared for W.", "limits": "There is no silicon channel, gate metal or fixed charge, and the layer was put at the interface by hand. The potentials have no explicit long-range electrostatics. PET-MAD's energies favour large dipoles more than r²SCAN's do, so it probably exaggerates differences between layers. The slab's free faces can set its gap. The melt's height is fixed by an assumed volume for each oxide, which the added thickness mostly repeats.", "note": "This is one small glass. Its step scatters from glass to glass by 0.6 to 1.2 V, depending on the layer, so only the mean of many is a prediction. A state's shares are as our DFT code divides it among the atoms, and another division would give other shares.", "caution": "Some of these results are doubtful; see the notes after them.", "zero_of_the_shifts": "The blank only adds HfO₂ to HfO₂, which should shift nothing, yet its vacuum step lies 0.26 ± 0.05 V from that of the stack with no layer, for an unknown cause. So the zero of these shifts is unsure by about that much, and those from the blank were mostly more negative than the measured ones. This layer's mean shift is negative from the blank and positive from the stack with no layer, so the calculation doesn't show which way it moves a threshold.", "threshold_shift_of_all_cells_V": {"mean": -0.208, "standard_error": 0.063, "cells": 125, "mean_from_the_stack_with_no_layer": 0.048}, "r2SCAN": {"vacuum_step_hafnia_less_silica_eV": -1.008, "slab_gap_eV": 2.713, "highest_filled_state_shares": {"O": 0.96, "Si": 0.0, "Hf": 0.04, "Tb": 0.0, "W": 0.0}, "lowest_empty_state_shares": {"O": 0.4, "Si": 0.02, "Hf": 0.02, "Tb": 0.02, "W": 0.54}, "threshold_shift_V": -0.083, "largest_force_left_eV_per_angstrom": 0.116, "dopants": {"Tb": {"effective_coordination_number": 5.44, "oxygen_bond_angstrom": 2.297, "share_of_its_oxygens_on_Si": 0.09, "share_of_its_oxygens_on_Hf": 0.7}, "W": {"effective_coordination_number": 4.46, "oxygen_bond_angstrom": 1.833, "share_of_its_oxygens_on_Si": 0.11, "share_of_its_oxygens_on_Hf": 0.58}}, "Si_O_Si_bridges": 47, "oxygens_on_one_Si": 3, "O_O_bonds": 0}, "structure_from_the_learned_potentials": {"cell_angstrom": [10.5, 10.5, 30.0], "elements": "O O O Si O O Si Si O O O O O O Si O O Si Si O O O Si O O Si Si Si Si O O O Si Si O O O O O O O O O Si O Si O O O O O O Si Si Si O Si O Si O Si O O Si O Si Si O O O O O O O Hf Hf O O O Hf O O O Hf O Hf Hf O O O O Hf O Hf O O Hf O Hf O Hf O O Hf O Hf O O O O O O Hf O O O O Hf Hf Hf O O O O O Hf O Hf O O O Hf Hf Hf O O Hf O Hf O O O O O O O O Tb O O O O Tb O W O O W O O W O W Tb O O O O O Tb", "tags": "01010100010011000111100111110000001010000111001100110011100000001111001121211112211112222111111121111222212212222111221122211112121121122122112111111111111111111111111111", "positions_angstrom": [[1.491, 1.993, 8.725], [2.332, 4.122, 10.167], [9.067, 2.102, 5.219], [4.162, 9.115, 11.775], [9.126, 8.83, 7.377], [2.662, 5.62, 12.298], [10.117, 4.784, 8.101], [3.852, 3.66, 6.388], [1.049, 8.034, 7.443], [5.96, 8.337, 9.257], [8.272, 7.332, 5.376], [5.706, 0.946, 7.946], [7.288, 2.147, 9.71], [0.328, 10.142, 8.905], [5.2, 6.271, 7.003], [8.322, 10.027, 5.181], [3.523, 3.583, 7.948], [0.634, 0.993, 9.687], [2.15, 4.199, 11.762], [0.536, 4.056, 12.102], [5.794, 9.108, 11.717], [2.605, 4.09, 5.476], [10.39, 8.672, 8.379], [1.522, 0.788, 11.04], [9.38, 6.172, 11.913], [8.399, 2.13, 10.886], [6.869, 8.864, 10.489], [9.737, 4.702, 11.293], [1.323, 4.971, 5.85], [8.034, 4.657, 5.573], [4.728, 7.453, 5.997], [4.507, 6.543, 8.45], [7.152, 0.854, 8.697], [3.943, 8.838, 6.293], [3.423, 8.136, 12.814], [4.949, 4.838, 6.298], [10.057, 4.777, 9.708], [9.481, 3.463, 7.397], [6.614, 1.457, 5.5], [8.233, 0.871, 7.478], [0.058, 4.29, 5.111], [7.486, 10.182, 9.755], [2.711, 2.757, 12.41], [4.381, 8.065, 9.011], [1.112, 4.947, 7.478], [1.286, 8.006, 5.831], [9.796, 1.73, 10.19], [3.697, 1.944, 10.116], [4.82, 10.1, 5.866], [6.773, 6.34, 7.264], [8.549, 3.621, 11.543], [10.137, 7.751, 9.665], [9.26, 3.594, 5.78], [5.319, 1.043, 6.356], [2.77, 2.914, 9.169], [3.614, 8.513, 10.354], [2.965, 1.39, 11.465], [9.29, 6.03, 7.461], [9.034, 8.709, 5.752], [0.013, 8.662, 5.103], [8.076, 6.075, 6.38], [2.578, 8.879, 5.442], [1.52, 6.485, 5.353], [8.101, 0.973, 5.855], [10.046, 7.16, 16.116], [2.134, 7.12, 12.795], [9.793, 7.782, 11.258], [0.885, 7.592, 11.879], [3.565, 8.89, 7.872], [4.25, 2.17, 5.96], [3.786, 0.176, 12.118], [8.103, 1.07, 12.119], [6.88, 5.37, 24.191], [8.307, 2.058, 18.589], [4.168, 5.607, 24.291], [7.419, 6.921, 18.241], [8.749, 8.929, 14.194], [5.79, 10.415, 20.434], [2.336, 1.687, 15.7], [4.284, 1.704, 24.33], [8.192, 0.256, 24.333], [8.702, 10.117, 19.806], [2.931, 0.763, 20.771], [9.013, 5.294, 20.626], [9.521, 3.385, 20.373], [6.949, 7.298, 23.504], [1.386, 3.563, 22.722], [5.246, 7.32, 24.724], [10.466, 3.487, 24.31], [2.176, 6.511, 17.446], [0.158, 5.299, 19.12], [3.012, 2.57, 19.831], [0.672, 2.059, 19.015], [9.954, 8.586, 20.661], [8.293, 1.324, 21.946], [4.863, 2.916, 20.153], [9.542, 9.078, 24.126], [3.176, 9.226, 22.203], [3.952, 9.532, 20.389], [10.155, 4.955, 14.624], [9.734, 1.35, 20.373], [8.008, 8.056, 24.897], [8.295, 6.18, 22.36], [9.158, 5.107, 23.884], [5.675, 1.954, 22.897], [6.981, 10.048, 18.848], [2.698, 2.114, 23.249], [4.878, 5.394, 22.476], [1.44, 9.705, 16.495], [2.314, 5.02, 23.728], [2.962, 10.496, 24.49], [8.467, 9.011, 22.415], [6.37, 3.876, 22.742], [7.16, 4.294, 20.962], [0.436, 10.274, 21.044], [8.197, 4.971, 18.587], [10.241, 6.767, 24.37], [4.157, 8.934, 23.96], [2.034, 5.905, 19.479], [1.137, 5.884, 15.778], [4.615, 3.654, 24.805], [5.476, 0.015, 24.45], [8.003, 3.294, 23.789], [2.996, 4.287, 18.512], [2.166, 4.139, 20.914], [9.964, 3.542, 18.28], [0.896, 7.073, 21.006], [9.369, 1.799, 23.667], [3.392, 7.474, 19.733], [0.19, 0.35, 24.278], [8.493, 7.222, 19.941], [10.127, 8.861, 17.106], [6.812, 0.114, 22.825], [3.023, 3.449, 16.686], [3.352, 9.77, 18.412], [2.861, 7.348, 24.186], [1.671, 0.218, 22.757], [8.145, 8.746, 17.579], [1.278, 6.825, 22.979], [5.782, 8.768, 22.557], [0.337, 1.892, 22.17], [10.455, 5.065, 22.288], [0.82, 8.794, 23.093], [2.411, 4.374, 14.982], [9.601, 0.401, 16.818], [5.074, 3.827, 16.287], [6.682, 5.204, 14.291], [8.676, 6.465, 14.39], [1.691, 7.063, 14.335], [5.918, 8.335, 18.706], [9.825, 9.45, 11.89], [8.061, 7.991, 11.104], [4.037, 7.712, 17.603], [7.932, 0.903, 14.776], [9.102, 10.42, 13.249], [10.458, 0.878, 13.845], [0.266, 8.472, 18.838], [8.179, 1.391, 16.489], [4.569, 6.656, 15.55], [4.134, 9.864, 15.948], [2.893, 0.214, 16.8], [5.703, 5.776, 17.878], [5.818, 5.474, 15.841], [6.479, 3.567, 19.005], [0.877, 3.838, 16.799], [7.427, 6.48, 16.226], [8.819, 3.07, 16.303], [6.582, 0.814, 17.253], [3.448, 1.767, 17.889], [0.672, 3.026, 14.56]]}, "structure_after_r2SCAN": {"cell_angstrom": [10.5, 10.5, 30.0], "elements": "O O O Si O O Si Si O O O O O O Si O O Si Si O O O Si O O Si Si Si Si O O O Si Si O O O O O O O O O Si O Si O O O O O O Si Si Si O Si O Si O Si O O Si O Si Si O O O O O O O Hf Hf O O O Hf O O O Hf O Hf Hf O O O O Hf O Hf O O Hf O Hf O Hf O O Hf O Hf O O O O O O Hf O O O O Hf Hf Hf O O O O O Hf O Hf O O O Hf Hf Hf O O Hf O Hf O O O O O O O O Tb O O O O Tb O W O O W O O W O W Tb O O O O O Tb", "tags": "01010100010011000111100111110000001010000111001100110011100000001111001121211112211112222111111121111222212212222111221122211112121121122122112111111111111111111111111111", "positions_angstrom": [[1.491, 1.993, 8.725], [2.353, 4.105, 10.185], [9.067, 2.102, 5.219], [4.133, 9.083, 11.784], [9.126, 8.83, 7.377], [2.663, 5.607, 12.296], [10.117, 4.784, 8.101], [3.852, 3.66, 6.388], [1.049, 8.034, 7.443], [5.936, 8.346, 9.238], [8.272, 7.332, 5.376], [5.706, 0.946, 7.946], [7.289, 2.158, 9.685], [0.342, 10.132, 8.912], [5.2, 6.271, 7.003], [8.322, 10.027, 5.181], [3.523, 3.583, 7.948], [0.641, 0.99, 9.69], [2.172, 4.165, 11.79], [0.544, 4.02, 12.082], [5.77, 9.059, 11.721], [2.605, 4.09, 5.476], [10.39, 8.672, 8.379], [1.524, 0.788, 11.043], [9.362, 6.152, 11.855], [8.396, 2.116, 10.864], [6.838, 8.848, 10.477], [9.751, 4.676, 11.282], [1.323, 4.971, 5.85], [8.034, 4.657, 5.573], [4.728, 7.453, 5.997], [4.507, 6.543, 8.45], [7.152, 0.854, 8.697], [3.943, 8.838, 6.293], [3.371, 8.118, 12.82], [4.949, 4.838, 6.298], [10.07, 4.754, 9.701], [9.481, 3.463, 7.397], [6.614, 1.457, 5.5], [8.233, 0.871, 7.478], [0.058, 4.29, 5.111], [7.463, 10.17, 9.749], [2.767, 2.732, 12.382], [4.362, 8.059, 9.012], [1.112, 4.947, 7.478], [1.286, 8.006, 5.831], [9.794, 1.719, 10.173], [3.706, 1.903, 10.081], [4.82, 10.1, 5.866], [6.773, 6.34, 7.264], [8.563, 3.596, 11.542], [10.092, 7.739, 9.637], [9.26, 3.594, 5.78], [5.319, 1.043, 6.356], [2.776, 2.906, 9.174], [3.596, 8.488, 10.358], [2.986, 1.374, 11.448], [9.29, 6.03, 7.461], [9.034, 8.709, 5.752], [0.013, 8.662, 5.103], [8.076, 6.075, 6.38], [2.578, 8.879, 5.442], [1.52, 6.485, 5.353], [8.101, 0.973, 5.855], [9.722, 6.98, 15.939], [2.088, 7.091, 12.775], [9.775, 7.76, 11.231], [0.879, 7.561, 11.807], [3.565, 8.89, 7.872], [4.25, 2.17, 5.96], [3.787, 0.15, 12.104], [8.061, 1.044, 12.054], [6.496, 5.193, 23.962], [7.865, 1.998, 18.257], [3.784, 5.43, 24.062], [7.066, 6.758, 18.033], [8.57, 8.798, 14.159], [5.428, 10.234, 20.211], [2.032, 1.554, 15.511], [3.901, 1.528, 24.102], [7.808, 0.079, 24.104], [8.333, 9.979, 19.566], [2.572, 0.583, 20.539], [8.635, 5.119, 20.412], [9.131, 3.203, 20.128], [6.566, 7.121, 23.276], [1.002, 3.386, 22.493], [4.862, 7.143, 24.495], [10.082, 3.311, 24.081], [1.837, 6.338, 17.278], [-0.182, 5.127, 18.921], [2.709, 2.396, 19.64], [0.25, 1.868, 18.742], [9.595, 8.419, 20.442], [7.917, 1.143, 21.722], [4.531, 2.723, 20.039], [9.158, 8.901, 23.897], [2.783, 9.049, 21.977], [3.592, 9.336, 20.18], [9.843, 4.877, 14.413], [9.379, 1.181, 20.156], [7.624, 7.879, 24.669], [7.911, 6.003, 22.131], [8.774, 4.93, 23.656], [5.291, 1.777, 22.669], [6.611, 9.872, 18.622], [2.315, 1.937, 23.02], [4.494, 5.217, 22.247], [1.074, 9.588, 16.313], [1.93, 4.843, 23.499], [2.579, 10.32, 24.261], [8.083, 8.834, 22.187], [5.986, 3.699, 22.514], [6.773, 4.147, 20.731], [0.074, 10.106, 20.812], [7.845, 4.816, 18.364], [9.857, 6.59, 24.142], [3.774, 8.757, 23.731], [1.693, 5.713, 19.284], [0.834, 5.759, 15.596], [4.231, 3.478, 24.576], [5.092, -0.162, 24.222], [7.619, 3.117, 23.56], [2.733, 4.119, 18.317], [1.799, 3.952, 20.69], [9.604, 3.403, 18.053], [0.537, 6.909, 20.774], [8.985, 1.622, 23.439], [3.044, 7.302, 19.525], [-0.194, 0.173, 24.049], [8.141, 7.053, 19.726], [9.764, 8.703, 16.882], [6.428, -0.063, 22.596], [2.725, 3.293, 16.483], [3.012, 9.608, 18.198], [2.477, 7.171, 23.957], [1.288, 0.041, 22.528], [7.789, 8.55, 17.366], [0.894, 6.648, 22.75], [5.399, 8.592, 22.328], [-0.047, 1.722, 21.936], [10.075, 4.886, 22.056], [0.436, 8.617, 22.865], [2.094, 4.239, 14.796], [9.197, 0.222, 16.682], [4.781, 3.65, 16.077], [6.346, 5.069, 14.044], [8.357, 6.378, 14.184], [1.55, 7.01, 14.283], [5.56, 8.157, 18.494], [9.758, 9.38, 11.897], [8.015, 7.958, 11.093], [3.689, 7.553, 17.37], [7.598, 0.712, 14.575], [8.91, 10.308, 13.228], [10.243, 0.72, 13.894], [-0.111, 8.331, 18.613], [7.834, 1.249, 16.296], [4.242, 6.476, 15.33], [3.76, 9.692, 15.717], [2.55, 0.063, 16.597], [5.347, 5.614, 17.656], [5.505, 5.303, 15.601], [6.033, 3.491, 18.754], [0.589, 3.741, 16.622], [7.097, 6.281, 16.021], [8.656, 2.863, 16.008], [6.238, 0.599, 17.015], [3.125, 1.608, 17.704], [0.277, 2.914, 14.474]]}, "notes_on_the_results": {"known_limit": "Where our DFT code holds a lanthanide's 4f shell in the core, it uses pslibrary's PAW files with an added f projector. That projector was set by agreement with VASP, so a repeat in VASP isn't wholly independent. "}, "run_times": ["melt and quench of 2 cells with the learned potential PET-MAD, 64 runs (170 atoms): 2,822 to 5,839 s each on 4 vCPUs (AMD EPYC, Intel Xeon).", "r²SCAN relaxation in our DFT code, 128 runs (170 atoms): 163 to 1,241 s each on 16 vCPUs (AMD EPYC, Intel Xeon).", "HSE06 single point in our DFT code, 3 runs (170 atoms): 606 to 1,069 s each on 16 vCPUs (AMD EPYC, Intel Xeon)."]}